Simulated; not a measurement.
{"formula": "La6Pt2C", "space_group": "P2_1/c", "property": "plasma frequency and Fermi velocity", "method": {"name": "r²SCAN", "program": "The DFT code and BoltzTraP2 26.3.1", "known_error": "In our tests on 28 metals, its plasma frequencies missed the measured ones by 13% in the median and were mostly too high, most of all in the magnets Fe and FeSn, at 1.7 and 2.6 times the measured."}, "notes": ["BoltzTraP2 interpolated the bands from 2232 irreducible k-points. The sums over the Fermi surface are at 300 K, without spin–orbit coupling. The plasma frequency is Drude's, unscreened. All electrons are taken to have one mean free path λ, which isn't calculated. Correlations that make electrons heavier are left out.", "These are the figures of the magnetic order that is given, and can change much with that order."], "caution": "The crystal's structure or ground state is in some doubt; see the notes after the results.", "structure": {"cell": {"a": 6.863, "b": 7.413, "c": 12.157, "beta": 122.24}, "sites": [["La", "4e", 0.1113, 0.041, 0.2383], ["La", "4e", 0.233, 0.6881, 0.0628], ["La", "4e", 0.3694, 0.1734, 0.0607], ["Pt", "4e", 0.3123, 0.1032, 0.7612], ["C", "2a", 0, 0, 0]], "relaxed_in": "r²SCAN", "starting_structure": "a calculated one from the Alexandria database"}, "values": {"plasma_frequency_eV": 1.74, "rms_fermi_velocity_1e5_m_per_s": 1.86, "resistivity_times_mean_free_path_1e-16_ohm_m2": 32.9, "lowest_plasma_frequency_eV": 1.66, "highest_plasma_frequency_eV": 1.85, "resistivity_times_mean_free_path_along_best_axis_1e-16_ohm_m2": 29.8, "resistivity_times_mean_free_path_along_worst_axis_1e-16_ohm_m2": 34.8, "spin_polarisation_of_current_percent": 6}, "ground_state": {"method": "r²SCAN", "program": "dft", "energy_above_hull_meV_per_atom": 24, "magnetic_order": "ferromagnetic", "kind_of_order_is_decided_in_this_method": false}, "notes_on_the_results": {"notes": ["The plasma frequency is 1.85 eV at 18° from c, 1.70 at 18° from the normal to the bc plane and 1.66 along b, with a root mean square of 1.74.", "The resistivity times λ is 29.8 × 10⁻¹⁶ Ω m² at 2° from [10−1], 34.7 along b and 34.8 at 22° from the normal to the bc plane, with a harmonic mean of 32.9.", "The mean plasma frequency is 1.27 eV for the majority spin and 1.19 eV for the minority spin, which add in squares. In these sums the two spins have 0.48 and 0.49 states per eV and atom, with root-mean-square velocities of 1.93 and 1.78 × 10⁵ m/s. With one relaxation time, the current's spin polarisation is 6%, in favour of the majority spin.", "The remaining notes are on the crystal's structure and ground state.", "The magnetic order is undecided, since the lowest states are too close to rank with confidence. DFT often gives a metal weak moments that the real one lacks, so this one's may not be real."]}, "run_times": {"this_property": ["r²SCAN single point with band energies, 14 runs (18 atoms, 180 k-points, spin-polarised): from 2.1 min (bands at 310 k-points) to 9.8 min (bands at 446 k-points) on 16 vCPUs, summing to 56 min.", "BoltzTraP2, band interpolation and Boltzmann transport, 5 runs (18 atoms): from 3 s (24 bands, 48 irreducible k-points) to 25 s (25 bands, 2,232 irreducible k-points) on 4 vCPUs (Intel Xeon), summing to 41 s.", "Together these used 15 vCPU-hours."]}}